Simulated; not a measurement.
{"formula": "CaMgIn", "space_group": "P4/nmm", "property": "electric field gradients and quadrupole couplings", "method": {"name": "r²SCAN", "program": "dft", "known_error": "In our tests on 74 crystals, 83 quadrupole couplings of various elements lay typically 10% from the measured ones, and within 25% four times in five, though small ones can be far off."}, "notes": ["The gradients are for atoms at rest. Vzz is the tensor's principal value of largest size. A coupling is the size of eQVzz/h, for the isotope's tabulated quadrupole moment Q (Stone, IAEA, INDC(NDS)-0833, 2021).", "Spin–orbit coupling is left out, which can move the gradients at and beside In. In our tests it moved some heavy elements' by next to nothing, and Bi's in Bi₂Se₃ by over half."], "caution": "Some of these results are doubtful; see the notes after them.", "structure": {"origin_choice": 2, "cell": {"a": 4.518, "c": 8.211}, "sites": [["Ca", "2c", 0.25, 0.25, 0.3453], ["Mg", "2a", 0.75, 0.25, 0], ["In", "2c", 0.25, 0.25, 0.7564]], "relaxed_in": "r²SCAN", "starting_structure": "a calculated one from the Alexandria database"}, "values": {"sites": {"Ca": {"Vzz_1e21_V_per_m2": 0.08, "asymmetry": 0.0, "isotope": "43Ca", "quadrupole_coupling_size_MHz": 0.075, "highest_NQR_line_MHz": 0.016}, "Mg": {"Vzz_1e21_V_per_m2": -0.56, "asymmetry": 0.0, "isotope": "25Mg", "quadrupole_coupling_size_MHz": 2.7, "highest_NQR_line_MHz": 0.809}, "In": {"Vzz_1e21_V_per_m2": -5.95, "asymmetry": 0.0, "Vzz_axis": "along c (towards a neighbouring Ca)", "isotope": "115In", "quadrupole_coupling_size_MHz": 111, "highest_NQR_line_MHz": 18.5}}}, "ground_state": {"method": "r²SCAN", "program": "dft", "energy_above_hull_meV_per_atom": 8, "magnetic_order": "none"}, "notes_on_the_results": {"notes": ["By Löwdin's projections, In's p orbital along the axis of Vzz holds 1.22 electrons, and the two across it 1.03 each on average. These counts move charge from anions to cations, so they compare only between sites with like neighbours, and to about 0.03 electron. In our tests an imbalance of under 0.2 electron followed the gradient poorly.", "At Ca and Mg, a coarser mesh of k-points may change the gradient by up to a quarter, or by 0.04 × 10²¹ V/m² where it is small.", "The remaining notes are on the crystal's structure and ground state.", "The crystal lies 8 meV per atom above another structure of this formula, one from OQMD in space group P-62m."]}, "run_times": {"this_property": ["r²SCAN single point with electric field gradients (6 atoms, 2,268 k-points): 10 s on 16 vCPUs (AMD EPYC).", "r²SCAN single point with electric field gradients (6 atoms, 1,152 k-points): 18 s on 4 vCPUs (AMD EPYC).", "r²SCAN single point (6 atoms, 512 k-points): 12 s on 4 vCPUs (AMD EPYC).", "Together these used 4.7 vCPU-minutes."]}}